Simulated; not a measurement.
{"formula": "Ba3InAl2O8", "space_group": "C2/m", "property": "electric field gradients and quadrupole couplings", "method": {"name": "r²SCAN", "program": "dft", "known_error": "In our tests on 74 crystals, none a known magnet or with a U, 83 quadrupole couplings lay typically 10% from the measured ones, but small ones can be far off, and in four salts with nearly degenerate d orbitals Fe's Mössbauer splittings were mostly 1.6 to 3 times too large."}, "notes": ["The gradients are for atoms at rest. Vzz is the tensor's principal value of largest size. A coupling is the size of eQVzz/h, for the isotope's tabulated quadrupole moment Q (Stone, IAEA, INDC(NDS)-0833, 2021). A site's number counts its element's sites in the structure's order.", "Spin–orbit coupling is left out, which can move the gradients at and beside In. In our tests it moved some heavy elements' by next to nothing, and Bi's in Bi₂Se₃ by over half.", "The gradients are those of the magnetic state, whose order, uneven filling of the orbitals or slight distortion can give a site a gradient or an asymmetry that the structure's symmetry forbids. Where it makes a site's atoms differ, the largest is given. An NQR line leaves out the hyperfine field of that order, which would split it.", "The remaining notes are on the crystal's structure and ground state.", "Where the moments lie on non-metals, the gap in r²SCAN can be far narrower than a hybrid functional's.", "r²SCAN can choose the wrong magnetic order, or give one to a crystal that really has none."], "caution": "Some of these results are doubtful; see the notes after them.", "structure": {"cell": {"a": 10.044, "b": 5.758, "c": 7.405, "beta": 93.69}, "sites": [["Ba", "2a", 0, 0, 0], ["Ba", "4i", 0.3322, 0, 0.3339], ["In", "2c", 0, 0, 0.5], ["Al", "4i", 0.3415, 0, 0.7649], ["O", "4i", 0.1683, 0, 0.7114], ["O", "4i", 0.3811, 0, 0], ["O", "8j", 0.0915, 0.2537, 0.3353]], "relaxed_in": "r²SCAN", "starting_structure": "a calculated one from the Alexandria database"}, "values": {"sites": {"Ba1": {"Vzz_1e21_V_per_m2": 16.7, "asymmetry": 0.88, "isotope": "137Ba", "quadrupole_coupling_size_MHz": 95.1, "highest_NQR_line_MHz": 53.4}, "Ba2": {"Vzz_1e21_V_per_m2": 6.63, "asymmetry": 0.17, "isotope": "137Ba", "quadrupole_coupling_size_MHz": 37.8, "highest_NQR_line_MHz": 19.0}, "In": {"Vzz_1e21_V_per_m2": 5.27, "asymmetry": 0.67, "isotope": "115In", "quadrupole_coupling_size_MHz": 98.3, "highest_NQR_line_MHz": 15.8}, "Al": {"Vzz_1e21_V_per_m2": -0.72, "asymmetry": 0.15, "Vzz_axis": "at 50° to its shortest bond (to O)", "isotope": "27Al", "quadrupole_coupling_size_MHz": 2.57, "highest_NQR_line_MHz": 0.767}, "O1": {"Vzz_1e21_V_per_m2": 5.01, "asymmetry": 0.12, "isotope": "17O", "quadrupole_coupling_size_MHz": 3.1, "highest_NQR_line_MHz": 0.927}, "O2": {"Vzz_1e21_V_per_m2": 12.2, "asymmetry": 0.07, "isotope": "17O", "quadrupole_coupling_size_MHz": 7.56, "highest_NQR_line_MHz": 2.26}, "O3": {"Vzz_1e21_V_per_m2": 4.69, "asymmetry": 0.17, "isotope": "17O", "quadrupole_coupling_size_MHz": 2.9, "highest_NQR_line_MHz": 0.867}}}, "ground_state": {"method": "r²SCAN", "program": "dft", "energy_above_hull_meV_per_atom": 70, "magnetic_order": "ferromagnetic", "kind_of_order_is_decided_in_this_method": false}, "notes_on_the_results": {"notes": ["By Löwdin's projections, Al's p orbital along the axis of Vzz holds 0.45 electrons, and the two across it 0.44 each on average. These counts move charge from anions to cations, so they compare only between sites with like neighbours, and to about 0.03 electron. In our tests an imbalance of under 0.2 electron followed the gradient poorly.", "Where the asymmetry is near 1, Vzz's sign and axis say little.", "The remaining notes are on the crystal's structure and ground state.", "The crystal's relaxation began in space group P-3m1 with 14 atoms in the primitive cell, and didn't keep that symmetry.", "The magnetic order is undecided, since the lowest states are too close to rank with confidence.", "The gap depends on the order: in r²SCAN and on the same k-points, another state, with opposed spins and no net moment, has a gap that is 0.09 eV wider."]}, "run_times": {"this_property": ["r²SCAN single point with electric field gradients (28 atoms, 288 k-points, spin-polarised): 55 s on 16 vCPUs (AMD EPYC).", "r²SCAN single point (28 atoms, 288 k-points, spin-polarised): 61 s on 16 vCPUs (AMD EPYC).", "Together these used 31 vCPU-minutes."]}}